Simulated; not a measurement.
{"formula": "Ti2V2O7", "space_group": "P1", "property": "band gap and magnetic moments under pressure", "method": {"name": "r²SCAN+U (U = 1.4 eV on Ti and 1 eV on V), from cells of slightly less and more volume with the shape and atoms relaxed, at 0 K", "program": "dft", "known_error": "In our tests of r²SCAN on nine mostly stiff crystals without moments, the gap's dE/d ln V was on average 1.0 eV from the measured one and its dE/dP 7 meV per GPa, though a soft crystal's error per GPa can be many times that, and those tests say nothing of a magnet's slopes."}, "notes": ["The remaining notes are on the crystal's structure and ground state.", "In our tests on oxides, the gap in r²SCAN with a U missed measured ones by 0.5 eV on average, and was about as often too wide as too narrow.", "r²SCAN+U can choose the wrong magnetic order, or give one to a crystal that really has none.", "With a U, an order of the d orbitals can distort a crystal far more than it really does."], "caution": "Some of these results are doubtful; see the notes after them.", "values": {"gap_slope_with_pressure_meV_per_GPa": null, "gap_slope_with_log_volume_eV": null, "least_direct_gap_slope_with_log_volume_eV": null, "log_moment_slope_with_log_volume": 0.46, "hydrostatic_bulk_modulus_GPa": 109}, "structure": {"cell": {"a": 5.086, "b": 5.223, "c": 5.331, "alpha": 103.14, "beta": 103.51, "gamma": 92.72}, "sites": [["Ti", "1a", 0, 0, 0], ["Ti", "1a", 0.0188, 0.2503, 0.5436], ["V", "1a", 0.4654, 0.8149, 0.5677], ["V", "1a", 0.5639, 0.4347, 0.9595], ["O", "1a", 0.1564, 0.9667, 0.3453], ["O", "1a", 0.2721, 0.5358, 0.6795], ["O", "1a", 0.2752, 0.1013, 0.8558], ["O", "1a", 0.5174, 0.6393, 0.2585], ["O", "1a", 0.7404, 0.1508, 0.6942], ["O", "1a", 0.7805, 0.699, 0.8377], ["O", "1a", 0.8527, 0.2796, 0.2024]], "relaxed_in": "r²SCAN+U (U = 1.4 eV on Ti and 1 eV on V)", "starting_structure": "a calculated one from the Alexandria database"}, "ground_state": {"method": "r²SCAN+U", "program": "dft", "energy_above_hull_meV_per_atom": 86, "band_gap_eV": 1.05, "magnetic_order": "ferromagnetic", "kind_of_order_is_decided_in_this_method": false}, "notes_on_the_results": {"notes": ["With 2% less and more volume (steps of 0.02 in ln V), and the shape and atoms relaxed, in the same magnetic order, the pressure changes by +1.99 and −2.38 GPa, which is a bulk modulus of 109 GPa. Each 1% of volume changes a by 0.26%, b by 0.47% and c by 0.27%, and the angles too.", "The r²SCAN+U gap changes by +24 meV when squeezed and by +18 meV when stretched. Those make no single slope. The squeezed side alone gives a dE/d ln V of −1.20 eV and the stretched side 0.89, and neither counts as a result.", "The least direct gap changes by −7 meV when squeezed and by +22 meV when stretched. Those make no single slope. The squeezed side alone gives a dE/d ln V of 0.37 eV and the stretched side 1.10, and neither counts as a result.", "The integral of the spin density's size, which is 0.43 μB per atom, changes by −1.15% when squeezed and by +0.69% when stretched, so d ln m/d ln V is 0.46. The net moment doesn't change.", "Its elastic constants give a hydrostatic bulk modulus of 116 GPa instead, so the modulus and any slopes are rough.", "The remaining notes are on the crystal's structure and ground state.", "The crystal's relaxation began in space group P-1 with 11 atoms in the primitive cell, and didn't keep that symmetry.", "The magnetic order is undecided, since the lowest states are too close to rank with confidence.", "The gap depends on the order: in r²SCAN+U and on the same k-points, another state, with opposed spins and no net moment, has a gap that is 0.15 eV wider."]}, "run_times": {"this_property": ["r²SCAN+U relaxation in a fixed cell, 11 runs (11 atoms, 280 k-points, spin-polarised): from 36 s (1 step) to 1.8 min (6 steps) on 16 vCPUs (AMD EPYC), summing to 15 min.", "r²SCAN+U single point with band energies, 3 runs (11 atoms, 280 k-points, bands at 81 k-points, spin-polarised): 20 to 37 s each on 16 vCPUs (AMD EPYC), summing to 93 s.", "Together these used 4.3 vCPU-hours."]}}